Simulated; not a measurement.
{"formula": "SnH2F2", "space_group": "P2_1", "property": "Bader charges", "method": {"name": "r²SCAN+rVV10, with Bader's analysis of the density", "program": "our DFT code", "known_error": "In our tests on over 100 crystals, our DFT code's and VASP's mean charges of an element differed by 0.01 e in the median, and by about 0.3 e at most, in perchlorates, where our DFT code's match a calculation with all the electrons."}, "notes": ["Sites are numbered by element in the order of the structure's list, and are given only where an element's atoms differ by 0.05 e or more.", "A Bader charge is not an oxidation state: in a salt it's usually smaller, and in an alloy it also counts how the atoms share the space.", "Our own script averages the atoms' charges, and gives any maximum of the density on a bond between two like atoms of a non-metal or metalloid to those atoms.", "The values leave out spin–orbit coupling.", "The remaining notes are on the crystal's structure and ground state.", "The gap in r²SCAN+rVV10 is typically 20 to 30% too narrow, by our tests."], "caution": "The crystal's structure or ground state is in some doubt; see the notes after the results.", "structure": {"cell": {"a": 5.17, "b": 4.761, "c": 5.933, "beta": 103.29}, "sites": [["Sn", "2a", 0.1928, 0, 0.3297], ["H", "2a", 0.356, 0.519, 0.9984], ["H", "2a", 0.4775, 0.527, 0.0945], ["F", "2a", 0.1175, 0.1614, 0.6312], ["F", "2a", 0.4045, 0.6869, 0.5361]], "relaxed_in": "r²SCAN+rVV10", "starting_structure": "a calculated one from the Alexandria database"}, "values": {"mean_charges_e": {"Sn": 1.59, "H": -0.01, "F": -0.79}, "charges_of_unlike_sites_e": {"H1": -0.03, "H2": 0.02}, "mean_basin_volumes_Å3": {"Sn": 25.7, "H": 7.8, "F": 14.9}}, "ground_state": {"method": "r²SCAN+rVV10", "program": "our DFT code", "energy_above_hull_meV_per_atom": 22, "magnetic_order": "none"}, "notes_on_the_results": {"notes": ["The remaining notes are on the crystal's structure and ground state.", "The crystal's relaxation moved far from the starting structure."]}, "run_times": {"this_property": ["Our DFT code, r²SCAN+rVV10 single point with Bader charges (10 atoms, 280 k-points): 10 s on 16 vCPUs (Intel Xeon)."]}}